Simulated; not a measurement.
{"formula": "Ti3Ta3Pt2", "space_group": "R32", "property": "optical response and colour of a metal", "method": {"name": "r²SCAN", "program": "dft", "known_error": "In our tests on 21 metals, its reflectance near 633 nm missed the measured one by 4 percentage points in the median, but by 19 to 28 in copper, TiN and AuAl₂, and in an earlier test by 38 in VN."}, "notes": ["The spectrum is that of independent particles, without local fields or spin–orbit coupling. The free electrons' damping isn't calculated, but taken as 0.1 eV. The transitions between bands are smeared by 0.1 eV, and their lifetimes, which would smooth peaks and dips, are left out.", "A reflectance is a flat surface's at normal incidence, and the colour is that of its mirror reflection in daylight. They and ε are means over polarisations. The film is free-standing and has that mean ε, and the sunlight is AM1.5G. The sphere is far smaller than the wavelength, and a value for a range is a mean over photon energy.", "The lowest plasmon is taken as the first energy at which ε₁ rises through zero with an ε₂ under 2, or under 5 if that zero is sharp. The strongest peak of energy loss can lie far higher. Over 8 eV ε₁ often grazes zero, so the plasmon can be many eV wide, and another zero could have counted. Its energy hasn't been tested against measurement."], "structure": {"cell": {"a": 7.186, "c": 8.823}, "sites": [["Ti", "9d", 0.2473, 0, 0], ["Ta", "9e", 0.7477, 0, 0.5], ["Pt", "6c", 0, 0, 0.2499]], "relaxed_in": "r²SCAN", "starting_structure": "a calculated one from the Open Quantum Materials Database"}, "values": {"unscreened_plasma_energy_of_free_electrons_eV": 3.5, "polarisation_of_plasmon_and_onset": "none, as they are those of the mean ε", "lowest_plasmon_eV": 16.49, "interband_onset_eV": null, "reflectance_percent": {"450 nm": 62, "550 nm": 70, "633 nm": 66, "650 nm": 67}, "permittivity_at_633_nm": {"ε1": -7.2, "ε2": 37}, "interband_ε2": {"0.5 eV": 76, "0.75 eV": 57, "1 eV": 43, "1.25 eV": 50, "1.5 eV": 50, "2 eV": 36, "3 eV": 14, "5 eV": 13}, "plasmonic_quality_−ε1/ε2_at_633_nm": 0.2, "colour_CIELAB": {"L*": 86, "a*": -4, "b*": 4, "C*": 6}, "sunlight_absorbed_by_an_opaque_piece_percent": 35, "daylight_through_a_10_nm_film_percent": 12, "width_of_hyperbolic_range_eV": 0.0, "absorption_of_a_small_sphere_in_water_um2_per_um3": {"400 to 700 nm": 12, "700 to 1350 nm": 2.8}, "mean_interband_ε2_from_800_to_2500_nm": 53}, "ground_state": {"method": "r²SCAN", "program": "dft", "energy_above_hull_meV_per_atom": 0, "magnetic_order": "none"}, "notes_on_the_results": {"notes": ["The mean ε₁ first rises through zero at 0.39 eV, but with an ε₂ of 93 that is too damped to count as a plasmon. The lowest zero that is sharp, or has little loss, is the plasmon at 16.49 eV.", "Up to 8 eV, the mean ε₂ of the transitions between bands has a local peak of 13 at 5.1 eV. It is already over 1 at 0.3 eV, the lowest energy that is looked at, so no onset is given. A clear window, in which it stays under 1 just above the plasmon, is looked for only where the plasmon lies under 5 eV.", "Between 0.5 and 5 eV, a small sphere of it in water absorbs with its most prominent peak at 3.52 eV, where its cross-section for each volume is 45 μm² per μm³ and ε is −1.9 + 8.1i for the polarisation that absorbs most. The sphere's plasmon needs ε₁ near −3.5 and a small ε₂.", "From 5.04 eV to 5.09 eV, ε₁ is negative for one polarisation and positive for another. But to count as hyperbolic it has to be larger in size than ε₂ in both, and no such range is 0.05 eV wide. Within that stretch it comes nearest at 5.07 eV, where ε is 0.28 + 13i across c and −0.35 + 13i along c."]}, "run_times": {"this_property": ["r²SCAN single point with independent-particle optics (8 atoms, 500 k-points, 137 bands, k·p interpolation between the k-points): 90 s on 4 vCPUs (AMD EPYC)."]}}